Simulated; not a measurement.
{"formula": "CsIO3", "space_group": "Pmn2_1", "property": "spin–orbit splittings at the band edges", "method": {"name": "r²SCAN with spin–orbit coupling", "program": "dft", "known_error": "In our tests on 11 semiconductors with no atom heavier than tellurium, r²SCAN's split-off energies were typically 5% under the measured ones (in Carrier and Wei, arXiv:cond-mat/0403409), while its gaps are usually too narrow, and its spin splittings have had only one test against measurement (Sakano et al., arXiv:1205.3005)."}, "notes": ["The bands, and so the gap, were made self-consistent with spin–orbit coupling, with no atom moved.", "The ground state's gap with the coupling is from another run, whose band edges were sought in another way.", "Coordinates of k are in the reciprocal axes of the conventional cell.", "The remaining notes are on the crystal's structure and ground state.", "The gap in r²SCAN is typically 20 to 30% too narrow, by our tests."], "values": {"r²SCAN_gap_without_the_coupling_eV": 3.43, "r²SCAN_gap_with_the_coupling_eV": 3.32, "valence_top_at": "near k = (0.02, 0.48, 0)", "conduction_bottom_at": "near k = (0.06, 0.5, 0)", "valence_spin_splitting_meV": 13, "valence_spin_splitting_coefficient_α_eV_Å": 0.2, "conduction_spin_splitting_meV": 100, "conduction_spin_splitting_coefficient_α_eV_Å": 0.89}, "measured": ["Measured on CsIO3 (R3m): band gap 4.2 eV (powder)."], "structure": {"cell": {"a": 6.644, "b": 4.676, "c": 6.636}, "sites": [["Cs", "2a", 0, 0.0041, 0], ["I", "2a", 0, 0.522, 0.4829], ["O", "2a", 0, 0.9066, 0.5185], ["O", "4b", 0.2095, 0.4865, 0.3095]], "relaxed_in": "r²SCAN", "starting_structure": "a calculated one from the Materials Project"}, "ground_state": {"method": "r²SCAN", "program": "dft", "energy_above_hull_meV_per_atom": 0, "magnetic_order": "none"}, "notes_on_the_results": {"notes": ["Without the coupling, neither edge is a threefold level that lies clear of the other bands, so no split-off energy is given.", "Spins at the valence edge: the band's two branches lie 13 meV apart. The edge lies 0.034 Å⁻¹ from the zone-boundary point k = (0, 0.5, 0), where time reversal makes them meet, and 2.7 meV higher than the band there. Near that point they part by 2αk, with a linear coefficient α of 0.20 eV Å across [0 0 1] and next to nothing along it. The spins circle round the point at right angles to k, in Rashba's pattern. Their component along any one axis makes up at most 57% of their squared length, with each direction of k weighted by its splitting squared. Rashba's pattern makes up 100% of the spins' squared length, with the same weights.", "Spins at the conduction edge: the band's two branches lie 103 meV apart. The edge lies 0.059 Å⁻¹ from the zone-boundary point k = (0, 0.5, 0), where time reversal makes them meet, and 27 meV lower than the band there. Near that point they part by 2αk, with a linear coefficient α of 0.89 eV Å along [1 0 0], 0.36 along [0 1 0], and next to nothing at right angles to both. The spins keep mostly to one axis, along [0 1 0]. Their component along it makes up 90% of their squared length, with each direction of k weighted by its splitting squared. But the spin–orbit field that splits the branches keeps less to one axis than the spins do, since they follow it more fully along some axes than along others. The field's share, which is the largest α² over the sum of α² along α's three principal axes, is 86%, and counts as the overall share. Rashba's pattern makes up 20% of the spins' squared length, with the same weights."]}, "run_times": {"this_property": ["r²SCAN+SOC single point with band energies (10 atoms, 48 k-points, with a search for the band edges over many further k-points): 33 s on 16 vCPUs (AMD EPYC)."]}}